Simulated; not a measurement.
{"material": "P6₃/mmc ZrNi₃(0001) on P6₃/mmc V₂AlC(0001)", "family": "joints between two conductors", "design": {"substrate": "V2AlC", "film": "ZrNi3", "fit": 1}, "method": "One abrupt interface between two stoichiometric slabs in vacuum, at 0 K, with the film strained to the substrate. Indices are on the axes of each space group's standard setting. Each crystal was relaxed beforehand in r²SCAN+rVV10 in VASP. The learned potential PET-MAD ranked its faces and endings, and with D3 chose the arrangement, and but for magnetic metals and some other magnets set the film's thinning and inner displacements and each slab's far face, which DFT holds as they are. r²SCAN+rVV10 in our DFT code (PAW, 480 eV, dipole correction) relaxed up to 6 Å on each side of the interface, and the same atoms of each slab alone, for up to three pairs of endings. The values are those of the pair with the highest work of separation less the cost of its two cuts, which is the potential's less what the bare slabs gain in DFT.", "check_against_measurements": {"summary": "The works were compared with published values for 30 pairs. The 6 pairs of solid elements, whose values rest on estimated surface energies, were 0.27 J/m² off (root mean square), but the 24 of a metal on a carbide, nitride or boride, mostly measured as liquid drops and then raised by 28% (the median by which the solid metals' calculated surface energies exceed their liquids' measured surface tensions), were 1.3 J/m² too high on average, and their differences hardly beat predicting none (1.15 against 1.26 J/m²). The work functions of 41 faces, nearly all of elements, were 0.31 eV off, and 0.11 eV too low on average. Works between other compounds, and the distance, are unchecked. About a fifth of the library was added after this comparison: most of its magnets, ordered alloys and semimetals, every crystal of over 24 atoms, and those with Pr, Nd or a noble gas.", "properties": {"work of separation": {"bar": "missed, with an error in a change of 1.18 J/m², against a bar of 0.45 and 1.44 for predicting no change", "least_change_taken_as_resolved": "1.45 J/m²"}, "contact potential": {"bar": "missed, with an error in a change of 0.41 eV, against a bar of 0.30 and 0.82 for predicting no change", "least_change_taken_as_resolved": "0.45 eV"}}}, "warnings": ["Nothing tests how far the two crystals would react in time, or whether this interface could be grown. Other faces, endings or oxygen contents can give very different values."], "substrate": {"formula": "V2AlC", "space_group": "P6_3/mmc", "lattice_lengths_A": [2.88, 2.88, 13.097], "face": "(0001)", "cells_in_the_ending": 1, "outer_planes_before_relaxing": "V, C at 1.1 Å, V at 2.3 Å", "on_the_relaxed_bare_face": "each element's outermost atom lies at a depth of 0.0 Å for V, 1.0 Å for C and 4.4 Å for Al", "bare_work_function_eV": 4.91}, "film": {"formula": "ZrNi3", "space_group": "P6_3/mmc", "lattice_lengths_A": [5.248, 5.248, 4.263], "face": "(0001)", "cells_in_the_ending": 1, "outer_planes_before_relaxing": "ZrNi₃, ZrNi₃ at 2.1 Å", "on_the_relaxed_bare_face": "each element's outermost atom lies at a depth of 0.0 Å for Zr and 0.2 Å for Ni", "note": "The lattice lengths are the unstrained crystal's, and the bare levels the strained film's.", "bare_work_function_eV": 4.6}, "fit": "1 cell of ZrNi₃(0001) on 3 of V₂AlC(0001), with [2-1-10] along [1-100], in 21.5 Å² and 48 atoms; the film is strained by −5.0% and −5.0% in the plane and +4.4% along its normal", "values": {"work_of_separation_J_per_m2": 4.72, "shortest_distance_across_A": 2.33, "contact_potential_eV": -0.31}, "standard_errors": {}, "definitions": {"work_of_separation_J_per_m2": "The energy to part the interface into two relaxed slabs, with the film still strained.", "shortest_distance_across_A": "The shortest distance between an atom of the substrate and one of the film.", "contact_potential_eV": "The film's work function less the substrate's, on the bare faces that join."}, "search": ["the learned potential PET-MAD, with D3's dispersion, relaxed 32 placings of 2 pairs of endings, and has a work of separation of 5.20 J/m² for this one", "V₂AlC ends, before relaxing and in one cell of its face, in V, C at 1.1 Å, V at 2.3 Å", "ZrNi₃ ends, before relaxing and in one cell of its face, in ZrNi₃, ZrNi₃ at 2.1 Å"], "other_endings": ["in the same DFT with V₂AlC ending in Al, V at 2.1 Å, which ranks 0.84 J/m² behind: contact potential +0.34 eV and work of separation 3.91 J/m², with a bare work function of 4.26 eV for V₂AlC and Ni–Al nearest across (its joined cell's furthest atom, of Ni, moved 0.48 Å)"], "bonding": "shortest distance across 2.33 Å (Ni–V, the film's atom first); contacts within 1.17 times their covalent radii and 0.7 Å of both atoms' shortest: Ni–V 32.5 per nm² at 2.33–2.94 Å, Zr–V 9.3 per nm² at 2.77–3.10 Å", "structure": {"cell_A": [[0.0, 4.988, 0.0], [-4.32, -2.494, 0.0], [0.0, 0.0, 38.4]], "symbols": "Al V C V Al V C V Al V C V Al V C V Al V C V Al V C V Zr Ni Ni Ni Zr Ni Ni Ni Zr Ni Ni Ni Zr Ni Ni Ni Zr Ni Ni Ni Zr Ni Ni Ni", "substrate_atoms": 24, "positions_from_the_learned_potential_A": [[-2.88, 1.67, 6.93], [-1.44, 0.83, 9.14], [-2.88, 0.0, 10.26], [-2.88, 1.67, 11.39], [-1.44, 0.83, 13.54], [-2.86, 1.65, 15.7], [-2.89, 0.01, 16.84], [-1.41, 0.78, 18.02], [-4.32, -0.83, 6.93], [-2.88, -1.66, 9.14], [-4.32, -2.49, 10.26], [-4.32, -0.83, 11.39], [-2.88, -1.66, 13.54], [-0.01, 1.66, 15.7], [-4.31, -2.48, 16.79], [-2.87, 3.32, 17.91], [-1.44, -0.83, 6.93], [-4.32, 0.83, 9.14], [-1.44, 2.5, 10.26], [-1.44, -0.83, 11.39], [0.0, 3.33, 13.54], [-1.45, -0.83, 15.69], [-1.44, 2.47, 16.83], [-0.04, 3.38, 17.88], [-0.95, 0.01, 31.47], [-0.97, 2.5, 31.23], [-3.1, 1.27, 31.23], [-3.1, -1.25, 31.24], [-3.83, 0.01, 29.09], [-3.79, 2.5, 29.14], [-1.69, 3.71, 29.14], [-1.69, 1.29, 29.14], [-0.95, 0.01, 26.92], [-1.02, 2.5, 26.9], [-3.07, 1.31, 26.9], [-3.07, -1.3, 26.9], [-3.83, 0.01, 24.71], [-3.77, 2.5, 24.69], [-1.7, 3.7, 24.68], [-1.7, 1.3, 24.68], [-0.95, 0.01, 22.43], [-1.02, 2.51, 22.51], [-3.08, 1.32, 22.51], [-3.07, -1.31, 22.5], [-3.79, -0.07, 20.43], [-3.83, 2.45, 20.06], [-1.63, 3.73, 20.05], [-1.73, 1.35, 20.26]], "relaxed_positions_A": [[-2.88, 1.67, 6.93], [-1.44, 0.83, 9.14], [-2.88, 0.0, 10.26], [-2.88, 1.67, 11.39], [-1.44, 0.83, 13.54], [-2.86, 1.65, 15.7], [-2.89, 0.01, 16.85], [-1.41, 0.79, 18.02], [-4.32, -0.83, 6.93], [-2.88, -1.66, 9.14], [-4.32, -2.49, 10.26], [-4.32, -0.83, 11.39], [-2.88, -1.66, 13.54], [-0.01, 1.66, 15.7], [-4.32, -2.48, 16.79], [-2.88, 3.32, 17.92], [-1.44, -0.83, 6.93], [-4.32, 0.83, 9.14], [-1.44, 2.5, 10.26], [-1.44, -0.83, 11.39], [0.0, 3.33, 13.54], [-1.45, -0.82, 15.69], [-1.45, 2.48, 16.83], [-0.04, 3.38, 17.87], [-0.95, 0.01, 31.46], [-0.97, 2.5, 31.23], [-3.11, 1.27, 31.23], [-3.11, -1.25, 31.23], [-3.84, 0.01, 29.08], [-3.8, 2.5, 29.13], [-1.7, 3.71, 29.13], [-1.7, 1.29, 29.13], [-0.96, 0.01, 26.91], [-1.03, 2.5, 26.89], [-3.08, 1.31, 26.89], [-3.08, -1.3, 26.89], [-3.84, 0.0, 24.71], [-3.78, 2.5, 24.68], [-1.71, 3.69, 24.68], [-1.71, 1.31, 24.67], [-0.96, 0.01, 22.44], [-1.03, 2.51, 22.5], [-3.09, 1.32, 22.51], [-3.07, -1.31, 22.48], [-3.8, -0.07, 20.41], [-3.81, 2.45, 20.09], [-1.63, 3.73, 20.05], [-1.73, 1.35, 20.26]], "largest_force_eV_per_A": 0.038}, "run_times": ["structure search with the learned potential PET-MAD and D3 (48 atoms): 110 s on 16 vCPUs (Intel Xeon).", "r²SCAN+rVV10 relaxation of a slab in our DFT code, 5 runs (24 to 48 atoms): 24 to 132 s each on 16 vCPUs (AMD EPYC, Intel Xeon).", "r²SCAN+rVV10 single point of a slab in our DFT code, 5 runs (24 to 48 atoms): 29 to 292 s each on 16 vCPUs (Intel Xeon)."]}